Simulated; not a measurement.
{"formula": "Ba2SrY2Cu2PtO10", "space_group": "C2/m", "property": "magnetic ordering temperature, exchange couplings and magnons", "method": {"name": "r²SCAN+U (U = 3 eV on Cu) fit to collinear orders' energies, with a classical Monte Carlo", "program": "The DFT code and UppASD 6.0.2", "known_error": "Our tests had too few crystals with such spins to give its error."}, "notes": ["The couplings are from the energies of collinear orders, with the relaxed crystal held. 16 runs were made, in cells of up to 36 atoms. The k-meshes have 24 to 48 points.", "Without a U, this fit gave KCuF₃ five times its measured temperature, so with spins on Cu its temperatures may be far too high.", "The Curie–Weiss temperature is much rougher than an ordering temperature, and can have the wrong sign where couplings compete.", "A coupling's neighbours are the number of such pairs that an atom of its first site has, on average.", "With the same couplings, quantum spins S would have mean-field and Curie–Weiss temperatures (S + 1)/S times as large as these classical ones.", "With a U the couplings and magnons may still be too strong. Classical spins order too low, which can hide that in the temperature.", "The values leave out spin–orbit coupling.", "The remaining notes are on the crystal's structure and ground state.", "In our tests on ten oxides and oxychlorides of divalent Cu, the gap in r²SCAN with a U missed measured ones by 0.4 eV on average, and was from 1.0 too narrow to 0.4 too wide.", "r²SCAN+U can choose the wrong magnetic order, or give one to a crystal that really has none.", "Where Cu is beyond divalent, the gap and the moments can be false: r²SCAN with a U gave both to LaCuO₃, whose films are paramagnetic metals (Wang et al., arXiv:2504.07369, 2025)."], "caution": "Some of these results are doubtful; see the notes after them.", "values": {"neel_temperature_K": 4.9, "mean_field_temperature_K": 10, "curie_weiss_temperature_K": -11, "model_keeps_the_order": true, "magnon_bandwidth_meV": 5.9, "fastest_magnon_speed_km_per_s": 3.4, "mean_spins_with_what_they_induce_μB": {"Cu": 1.0}, "chief_couplings": [{"pair": "Cu–Cu", "distance_Å": 3.11, "neighbours": 1, "spins": "opposed", "J_meV": -1.23}, {"pair": "Cu–Cu", "distance_Å": 5.42, "neighbours": 1, "spins": "opposed", "J_meV": -0.71}, {"pair": "Cu–Cu", "distance_Å": 5.74, "neighbours": 2, "spins": "parallel", "J_meV": -0.11}, {"pair": "Cu–Cu", "distance_Å": 5.91, "neighbours": 2, "spins": "opposed", "J_meV": -0.01}, {"pair": "Cu–Cu", "distance_Å": 6.29, "neighbours": 2, "spins": "opposed", "J_meV": -0.39}, {"pair": "Cu–Cu", "distance_Å": 6.85, "neighbours": 4, "spins": "parallel", "J_meV": 0.03}]}, "structure": {"cell": {"a": 12.445, "b": 5.74, "c": 7.333, "beta": 105.52}, "sites": [["Ba", "4i", 0.1499, 0, 0.5276], ["Sr", "2a", 0, 0, 0], ["Y", "4i", 0.3097, 0, 0.1254], ["Cu", "4i", 0.4138, 0, 0.8027], ["Pt", "2d", 0, 0.5, 0.5], ["O", "4i", 0.3335, 0, 0.4531], ["O", "8j", 0.0191, 0.2751, 0.7211], ["O", "8j", 0.1756, 0.2634, 0.1203]], "relaxed_in": "r²SCAN+U (U = 3 eV on Cu)", "starting_structure": "a calculated one from the Materials Project"}, "ground_state": {"method": "r²SCAN+U", "program": "dft", "energy_above_hull_meV_per_atom": 0, "magnetic_order": "antiferromagnetic"}, "notes_on_the_results": {"notes": ["They are fitted to E = −Σ J e·e over pairs of unit vectors, so a positive J favours parallel spins. There are 7 couplings, out to 6.9 Å, which take in those of longer bonds. Of the couplings, 1 is too small to tell from none, and taken as none. The fit misses the energies by 0.01 meV per spin, where those energies span 2.7 meV per spin.", "All of one atom's couplings add up to: Cu +2.61 meV. In such a sum each counts as positive where it favours this order. In the model, parallel spins lie 2.7 meV per spin above this order, with the structure held.", "This order isn't quite stable in the model, but cooling it in UppASD finds nothing that is lower by a thousandth of its energy.", "In one direction its order has next to no stiffness, since its layers or chains are hardly coupled or since couplings cancel, and a lone layer or chain of such spins never quite orders. So the Monte Carlo's figure is only an estimate: the temperature at which the order spreads across the finite sample that was simulated, or across one of its layers. Whether and where the real crystal orders would depend on its anisotropy and on quantum fluctuations, which are left out.", "The magnons are from linear spin-wave theory without anisotropy. The long waves' speed in the slowest direction couldn't be settled."]}, "run_times": {"this_property": ["r²SCAN+U single point, 2 runs (18 atoms, 48 k-points, spin-polarised): 26 to 42 s each on 4 vCPUs (AMD EPYC).", "r²SCAN+U single point, 14 runs (36 atoms, 24 k-points, spin-polarised): 13 to 27 s each on 16 vCPUs (AMD EPYC), summing to 4.7 min.", "UppASD, classical Heisenberg Monte Carlo temperature scan with the model's ground state and spin waves (2 spins and 12 couplings per cell, supercells of some thousands of spins): 26 s on 16 vCPUs (Intel Xeon).", "Together these used 87 vCPU-minutes."]}}